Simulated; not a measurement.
{"formula": "Sr2Au4In2Al", "space_group": "I4/mmm", "property": "plasma frequency and Fermi velocity", "method": {"name": "r²SCAN", "program": "The DFT code and BoltzTraP2 26.3.1", "known_error": "In our tests on 28 metals, its plasma frequencies missed the measured ones by 13% in the median and were mostly too high, most of all in the magnets Fe and FeSn, at 1.7 and 2.6 times the measured."}, "notes": ["BoltzTraP2 interpolated the bands from 641 irreducible k-points. The sums over the Fermi surface are at 300 K, without spin–orbit coupling. The plasma frequency is Drude's, unscreened. All electrons are taken to have one mean free path λ, which isn't calculated. Correlations that make electrons heavier are left out."], "structure": {"cell": {"a": 6.984, "c": 8.888}, "sites": [["Sr", "4d", 0, 0.5, 0.25], ["Au", "8h", 0.2571, 0.2571, 0], ["In", "4e", 0, 0, 0.3211], ["Al", "2a", 0, 0, 0]], "relaxed_in": "r²SCAN", "starting_structure": "a calculated one from the Alexandria database"}, "values": {"plasma_frequency_eV": 5.92, "rms_fermi_velocity_1e5_m_per_s": 9.47, "resistivity_times_mean_free_path_1e-16_ohm_m2": 13.8, "lowest_plasma_frequency_eV": 5.61, "highest_plasma_frequency_eV": 6.49, "resistivity_times_mean_free_path_along_best_axis_1e-16_ohm_m2": 11.8, "resistivity_times_mean_free_path_along_worst_axis_1e-16_ohm_m2": 15.1}, "ground_state": {"method": "r²SCAN", "program": "dft", "energy_above_hull_meV_per_atom": 124, "magnetic_order": "none"}, "notes_on_the_results": {"notes": ["The plasma frequency is 5.61 eV in the ab plane and 6.49 along c, with a root mean square of 5.92. On their own k-mesh, these sums have 0.36 states per eV and atom at the Fermi level.", "The resistivity times λ is 15.1 × 10⁻¹⁶ Ω m² in the ab plane and 11.8 along c, with a harmonic mean of 13.8."]}, "run_times": {"this_property": ["r²SCAN single point with band energies (9 atoms, 192 k-points, bands at 40 k-points): 18 s on 4 vCPUs (Intel Xeon).", "r²SCAN single point with band energies, 6 runs (9 atoms, 192 k-points): from 9 s (bands at 102 k-points) to 21 s (bands at 320 k-points) on 16 vCPUs (AMD EPYC), summing to 84 s.", "BoltzTraP2, band interpolation and Boltzmann transport, 4 runs (9 atoms, 7 bands): from 9 s (40 irreducible k-points) to 12 s (641 irreducible k-points) on 4 vCPUs (AMD EPYC), summing to 43 s.", "Together these used 26 vCPU-minutes."]}}